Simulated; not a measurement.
{"series": "A molecule breaks one of a surface atom's bonds (the etchant: HCl; the proton's relay: none; the surface: Si(100)-(2×1), with one Cl on each dimer atom; the site: 1; the atom's end groups at first: Cl; the atom's replaced neighbours: 3 Ge; the kind of bond: one to the solid; the earlier steps' gas: Cl₂)", "what_changes": "the number of earlier steps on that atom, and where an atom has unlike bonds the one that breaks", "about": "These values are gathered from the members' own records, and the series may have further members that aren't given here. A pair of members is compared in the methods that have both. The methods disagree on it if two put it in opposite orders, each by more than any stated margin, and it's otherwise too close to tell if one is within that margin. Signs are counted likewise. A percentage is null where the mean size is within the margin. Agreement between methods doesn't show that they're right.", "quantities": [{"quantity": "the barrier from the lowest earlier minimum on the surface to the saddle, in eV", "methods_and_checks": [{"for": ["0, (*Ge)₂(*GeCl)SiCl, bond to *GeCl (a dimer bond)", "2, (*Ge)SiCl₃, bond to *Ge (a back bond)"], "about": "Plane-wave PAW DFT on slabs in the DFT code, with no zero-point terms. A learned potential proposed the structures, r²SCAN+rVV10 converged them, and any other method is a single point on those. Where 17 saddles from the same search were set against experiments, mostly for small molecules on silicon and metals, r²SCAN+rVV10's energy from the gas was off by 0.38 eV on average (70% of their mean size), and too low in 16. Against seven measured activation energies of eliminations from silanes, halodisilanes and germanes in the gas, r²SCAN+rVV10 with zero-point terms was off by 0.18 eV on average (8%), and missed our mark on the changes between like reactions (0.28 eV off, or about 100% of their mean size). On those molecules ωB97M-V (7%) and CCSD(T) (5%) met our marks. The highest step of one atom's removal didn't predict the measured activation energies of eight whole etches of Si and SiO₂, and missed our mark. Three of those, all by halogens or their atoms, had a stage for which no path to a stable product was found, and the other five were off by 0.8 eV on average (about 80%). RPBE has no dispersion term, so can put a state that dispersion binds, as it does a large adsorbed molecule, far too high. The methods' agreement is therefore also counted without it."}, {"for": ["1, (*Ge)₂SiCl₂, bond to *Ge (a back bond)"], "about": "Plane-wave PAW DFT on slabs in the DFT code, with no zero-point terms. A learned potential proposed the structures, r²SCAN+rVV10 converged them, and any other method is a single point on those. Where 17 saddles from the same search were set against experiments, mostly for small molecules on silicon and metals, r²SCAN+rVV10's energy from the gas was off by 0.38 eV on average (70% of their mean size), and too low in 16. Against seven measured activation energies of eliminations from silanes, halodisilanes and germanes in the gas, r²SCAN+rVV10 with zero-point terms was off by 0.18 eV on average (8%), and missed our mark on the changes between like reactions (0.28 eV off, or about 100% of their mean size). On those molecules ωB97M-V (7%) and CCSD(T) (5%) met our marks. The highest step of one atom's removal didn't predict the measured activation energies of eight whole etches of Si and SiO₂, and missed our mark. Three of those, all by halogens or their atoms, had a stage for which no path to a stable product was found, and the other five were off by 0.8 eV on average (about 80%). RPBE has no dispersion term, so can put a state that dispersion binds, as it does a large adsorbed molecule, far too high. The methods' agreement is therefore also counted without it. A value “on a cluster” is a hybrid's on the slab, corrected to the named method on a cluster that is cut from it, and so isn't independent of that hybrid's."}]}, {"quantity": "the largest rise on the whole way from the reactants to the products, any desorption included, in eV", "methods_and_checks": [{"for": ["0, (*Ge)₂(*GeCl)SiCl, bond to *GeCl (a dimer bond)", "2, (*Ge)SiCl₃, bond to *Ge (a back bond)"], "about": "Plane-wave PAW DFT on slabs in the DFT code, with no zero-point terms. A learned potential proposed the structures, r²SCAN+rVV10 converged them, and any other method is a single point on those. Where 17 saddles from the same search were set against experiments, mostly for small molecules on silicon and metals, r²SCAN+rVV10's energy from the gas was off by 0.38 eV on average (70% of their mean size), and too low in 16. Against seven measured activation energies of eliminations from silanes, halodisilanes and germanes in the gas, r²SCAN+rVV10 with zero-point terms was off by 0.18 eV on average (8%), and missed our mark on the changes between like reactions (0.28 eV off, or about 100% of their mean size). On those molecules ωB97M-V (7%) and CCSD(T) (5%) met our marks. The highest step of one atom's removal didn't predict the measured activation energies of eight whole etches of Si and SiO₂, and missed our mark. Three of those, all by halogens or their atoms, had a stage for which no path to a stable product was found, and the other five were off by 0.8 eV on average (about 80%). RPBE has no dispersion term, so can put a state that dispersion binds, as it does a large adsorbed molecule, far too high. The methods' agreement is therefore also counted without it."}, {"for": ["1, (*Ge)₂SiCl₂, bond to *Ge (a back bond)"], "about": "Plane-wave PAW DFT on slabs in the DFT code, with no zero-point terms. A learned potential proposed the structures, r²SCAN+rVV10 converged them, and any other method is a single point on those. Where 17 saddles from the same search were set against experiments, mostly for small molecules on silicon and metals, r²SCAN+rVV10's energy from the gas was off by 0.38 eV on average (70% of their mean size), and too low in 16. Against seven measured activation energies of eliminations from silanes, halodisilanes and germanes in the gas, r²SCAN+rVV10 with zero-point terms was off by 0.18 eV on average (8%), and missed our mark on the changes between like reactions (0.28 eV off, or about 100% of their mean size). On those molecules ωB97M-V (7%) and CCSD(T) (5%) met our marks. The highest step of one atom's removal didn't predict the measured activation energies of eight whole etches of Si and SiO₂, and missed our mark. Three of those, all by halogens or their atoms, had a stage for which no path to a stable product was found, and the other five were off by 0.8 eV on average (about 80%). RPBE has no dispersion term, so can put a state that dispersion binds, as it does a large adsorbed molecule, far too high. The methods' agreement is therefore also counted without it. A value “on a cluster” is a hybrid's on the slab, corrected to the named method on a cluster that is cut from it, and so isn't independent of that hybrid's."}]}, {"quantity": "the saddle's energy from the gas, in eV", "methods_and_checks": [{"for": ["0, (*Ge)₂(*GeCl)SiCl, bond to *GeCl (a dimer bond)", "2, (*Ge)SiCl₃, bond to *Ge (a back bond)"], "about": "Plane-wave PAW DFT on slabs in the DFT code, with no zero-point terms. A learned potential proposed the structures, r²SCAN+rVV10 converged them, and any other method is a single point on those. Where 17 saddles from the same search were set against experiments, mostly for small molecules on silicon and metals, r²SCAN+rVV10's energy from the gas was off by 0.38 eV on average (70% of their mean size), and too low in 16. Against seven measured activation energies of eliminations from silanes, halodisilanes and germanes in the gas, r²SCAN+rVV10 with zero-point terms was off by 0.18 eV on average (8%), and missed our mark on the changes between like reactions (0.28 eV off, or about 100% of their mean size). On those molecules ωB97M-V (7%) and CCSD(T) (5%) met our marks. The highest step of one atom's removal didn't predict the measured activation energies of eight whole etches of Si and SiO₂, and missed our mark. Three of those, all by halogens or their atoms, had a stage for which no path to a stable product was found, and the other five were off by 0.8 eV on average (about 80%). RPBE has no dispersion term, so can put a state that dispersion binds, as it does a large adsorbed molecule, far too high. The methods' agreement is therefore also counted without it."}, {"for": ["1, (*Ge)₂SiCl₂, bond to *Ge (a back bond)"], "about": "Plane-wave PAW DFT on slabs in the DFT code, with no zero-point terms. A learned potential proposed the structures, r²SCAN+rVV10 converged them, and any other method is a single point on those. Where 17 saddles from the same search were set against experiments, mostly for small molecules on silicon and metals, r²SCAN+rVV10's energy from the gas was off by 0.38 eV on average (70% of their mean size), and too low in 16. Against seven measured activation energies of eliminations from silanes, halodisilanes and germanes in the gas, r²SCAN+rVV10 with zero-point terms was off by 0.18 eV on average (8%), and missed our mark on the changes between like reactions (0.28 eV off, or about 100% of their mean size). On those molecules ωB97M-V (7%) and CCSD(T) (5%) met our marks. The highest step of one atom's removal didn't predict the measured activation energies of eight whole etches of Si and SiO₂, and missed our mark. Three of those, all by halogens or their atoms, had a stage for which no path to a stable product was found, and the other five were off by 0.8 eV on average (about 80%). RPBE has no dispersion term, so can put a state that dispersion binds, as it does a large adsorbed molecule, far too high. The methods' agreement is therefore also counted without it. A value “on a cluster” is a hybrid's on the slab, corrected to the named method on a cluster that is cut from it, and so isn't independent of that hybrid's."}]}, {"quantity": "the adsorption energy, in eV", "methods_and_checks": [{"for": ["0, (*Ge)₂(*GeCl)SiCl, bond to *GeCl (a dimer bond)", "2, (*Ge)SiCl₃, bond to *Ge (a back bond)"], "about": "Plane-wave PAW DFT on slabs in the DFT code, with no zero-point terms. A learned potential proposed the structures, r²SCAN+rVV10 converged them, and any other method is a single point on those. Where 17 saddles from the same search were set against experiments, mostly for small molecules on silicon and metals, r²SCAN+rVV10's energy from the gas was off by 0.38 eV on average (70% of their mean size), and too low in 16. Against seven measured activation energies of eliminations from silanes, halodisilanes and germanes in the gas, r²SCAN+rVV10 with zero-point terms was off by 0.18 eV on average (8%), and missed our mark on the changes between like reactions (0.28 eV off, or about 100% of their mean size). On those molecules ωB97M-V (7%) and CCSD(T) (5%) met our marks. The highest step of one atom's removal didn't predict the measured activation energies of eight whole etches of Si and SiO₂, and missed our mark. Three of those, all by halogens or their atoms, had a stage for which no path to a stable product was found, and the other five were off by 0.8 eV on average (about 80%). RPBE has no dispersion term, so can put a state that dispersion binds, as it does a large adsorbed molecule, far too high. The methods' agreement is therefore also counted without it."}, {"for": ["1, (*Ge)₂SiCl₂, bond to *Ge (a back bond)"], "about": "Plane-wave PAW DFT on slabs in the DFT code, with no zero-point terms. A learned potential proposed the structures, r²SCAN+rVV10 converged them, and any other method is a single point on those. Where 17 saddles from the same search were set against experiments, mostly for small molecules on silicon and metals, r²SCAN+rVV10's energy from the gas was off by 0.38 eV on average (70% of their mean size), and too low in 16. Against seven measured activation energies of eliminations from silanes, halodisilanes and germanes in the gas, r²SCAN+rVV10 with zero-point terms was off by 0.18 eV on average (8%), and missed our mark on the changes between like reactions (0.28 eV off, or about 100% of their mean size). On those molecules ωB97M-V (7%) and CCSD(T) (5%) met our marks. The highest step of one atom's removal didn't predict the measured activation energies of eight whole etches of Si and SiO₂, and missed our mark. Three of those, all by halogens or their atoms, had a stage for which no path to a stable product was found, and the other five were off by 0.8 eV on average (about 80%). RPBE has no dispersion term, so can put a state that dispersion binds, as it does a large adsorbed molecule, far too high. The methods' agreement is therefore also counted without it. A value “on a cluster” is a hybrid's on the slab, corrected to the named method on a cluster that is cut from it, and so isn't independent of that hybrid's."}], "members": [{"member": "0, (*Ge)₂(*GeCl)SiCl, bond to *GeCl (a dimer bond)", "r²SCAN+rVV10": -0.18, "HSE06-D3(BJ)": -0.2, "rev-vdW-DF2": -0.17, "RPBE": 0.02, "ωB97M-V": -0.17}, {"member": "1, (*Ge)₂SiCl₂, bond to *Ge (a back bond)", "note": "Its own record lists a doubt. Its layer is crowded, and the value includes that strain or its relief.", "r²SCAN+rVV10": -0.17, "HSE06-D3(BJ)": -0.18, "rev-vdW-DF2": -0.15, "RPBE": 0.08, "ωB97M-V on a cluster": -0.16}, {"member": "2, (*Ge)SiCl₃, bond to *Ge (a back bond)", "note": "Its own record lists a doubt. Earlier steps left its group in a pit, and the value includes the relief of any strain there. Its layer is crowded, and the value includes that strain or its relief. In its product one of the surface's halogens bridges two atoms.", "r²SCAN+rVV10": -0.21, "HSE06-D3(BJ)": -0.23, "rev-vdW-DF2": -0.2, "RPBE": 0.04}], "agreement": {"margin": 0.03, "all methods but RPBE and ωB97M-V on a cluster": {"on_each_member's_sign": {"agree": 3, "disagree": 0}, "on_each_pair's_order": {"agree": 1, "disagree": 0, "too_close_to_tell": 2}}, "all methods": {"on_each_member's_sign": {"agree": 0, "disagree": 2, "too_close_to_tell": 1}, "on_each_pair's_order": {"agree": 1, "disagree": 0, "too_close_to_tell": 2}}, "HSE06-D3(BJ) against r²SCAN+rVV10": {"on_each_member's_sign": {"agree": 3, "disagree": 0}, "on_each_pair's_order": {"agree": 1, "disagree": 0, "too_close_to_tell": 2}, "mean_difference": -0.0167, "mean_absolute_difference_as_percent_of_the_mean_size": 8.9, "mean_absolute_difference_in_changes_between_members_as_percent_of_their_mean_size": null}, "rev-vdW-DF2 against r²SCAN+rVV10": {"on_each_member's_sign": {"agree": 3, "disagree": 0}, "on_each_pair's_order": {"agree": 1, "disagree": 0, "too_close_to_tell": 2}, "mean_difference": 0.0133, "mean_absolute_difference_as_percent_of_the_mean_size": 7.1, "mean_absolute_difference_in_changes_between_members_as_percent_of_their_mean_size": null}, "RPBE against r²SCAN+rVV10": {"on_each_member's_sign": {"agree": 0, "disagree": 2, "too_close_to_tell": 1}, "on_each_pair's_order": {"agree": 1, "disagree": 0, "too_close_to_tell": 2}, "mean_difference": 0.233, "mean_absolute_difference_as_percent_of_the_mean_size": 125.0, "mean_absolute_difference_in_changes_between_members_as_percent_of_their_mean_size": null}}}, {"quantity": "the reaction energy, in eV", "methods_and_checks": [{"for": ["0, (*Ge)₂(*GeCl)SiCl, bond to *GeCl (a dimer bond)", "2, (*Ge)SiCl₃, bond to *Ge (a back bond)"], "about": "Plane-wave PAW DFT on slabs in the DFT code, with no zero-point terms. A learned potential proposed the structures, r²SCAN+rVV10 converged them, and any other method is a single point on those. Where 17 saddles from the same search were set against experiments, mostly for small molecules on silicon and metals, r²SCAN+rVV10's energy from the gas was off by 0.38 eV on average (70% of their mean size), and too low in 16. Against seven measured activation energies of eliminations from silanes, halodisilanes and germanes in the gas, r²SCAN+rVV10 with zero-point terms was off by 0.18 eV on average (8%), and missed our mark on the changes between like reactions (0.28 eV off, or about 100% of their mean size). On those molecules ωB97M-V (7%) and CCSD(T) (5%) met our marks. The highest step of one atom's removal didn't predict the measured activation energies of eight whole etches of Si and SiO₂, and missed our mark. Three of those, all by halogens or their atoms, had a stage for which no path to a stable product was found, and the other five were off by 0.8 eV on average (about 80%). RPBE has no dispersion term, so can put a state that dispersion binds, as it does a large adsorbed molecule, far too high. The methods' agreement is therefore also counted without it."}, {"for": ["1, (*Ge)₂SiCl₂, bond to *Ge (a back bond)"], "about": "Plane-wave PAW DFT on slabs in the DFT code, with no zero-point terms. A learned potential proposed the structures, r²SCAN+rVV10 converged them, and any other method is a single point on those. Where 17 saddles from the same search were set against experiments, mostly for small molecules on silicon and metals, r²SCAN+rVV10's energy from the gas was off by 0.38 eV on average (70% of their mean size), and too low in 16. Against seven measured activation energies of eliminations from silanes, halodisilanes and germanes in the gas, r²SCAN+rVV10 with zero-point terms was off by 0.18 eV on average (8%), and missed our mark on the changes between like reactions (0.28 eV off, or about 100% of their mean size). On those molecules ωB97M-V (7%) and CCSD(T) (5%) met our marks. The highest step of one atom's removal didn't predict the measured activation energies of eight whole etches of Si and SiO₂, and missed our mark. Three of those, all by halogens or their atoms, had a stage for which no path to a stable product was found, and the other five were off by 0.8 eV on average (about 80%). RPBE has no dispersion term, so can put a state that dispersion binds, as it does a large adsorbed molecule, far too high. The methods' agreement is therefore also counted without it. A value “on a cluster” is a hybrid's on the slab, corrected to the named method on a cluster that is cut from it, and so isn't independent of that hybrid's."}], "members": [{"member": "0, (*Ge)₂(*GeCl)SiCl, bond to *GeCl (a dimer bond)", "note": "It's to the lowest product found. The path's own is +0.05 eV in r²SCAN+rVV10. ", "r²SCAN+rVV10": -0.17, "HSE06-D3(BJ)": -0.16, "rev-vdW-DF2": -0.07, "RPBE": 0.85, "ωB97M-V": -0.31}, {"member": "1, (*Ge)₂SiCl₂, bond to *Ge (a back bond)", "note": "Its own record lists a doubt. Its layer is crowded, and the value includes that strain or its relief.", "r²SCAN+rVV10": -0.9, "HSE06-D3(BJ)": -0.83, "rev-vdW-DF2": -0.69, "RPBE": -0.08, "ωB97M-V on a cluster": -0.95}, {"member": "2, (*Ge)SiCl₃, bond to *Ge (a back bond)", "note": "Its own record lists a doubt. Earlier steps left its group in a pit, and the value includes the relief of any strain there. Its layer is crowded, and the value includes that strain or its relief. It's to the lowest product found.", "r²SCAN+rVV10": -2.63, "HSE06-D3(BJ)": -2.34, "rev-vdW-DF2": -2.34, "RPBE": -3.92}], "agreement": {"margin": 0.03, "all methods but RPBE and ωB97M-V on a cluster": {"on_each_member's_sign": {"agree": 3, "disagree": 0}, "on_each_pair's_order": {"agree": 3, "disagree": 0}}, "all methods": {"on_each_member's_sign": {"agree": 2, "disagree": 1}, "on_each_pair's_order": {"agree": 3, "disagree": 0}}, "HSE06-D3(BJ) against r²SCAN+rVV10": {"on_each_member's_sign": {"agree": 3, "disagree": 0}, "on_each_pair's_order": {"agree": 3, "disagree": 0}, "mean_difference": 0.123, "mean_absolute_difference_as_percent_of_the_mean_size": 10.0, "mean_absolute_difference_in_changes_between_members_as_percent_of_their_mean_size": 11.4}, "rev-vdW-DF2 against r²SCAN+rVV10": {"on_each_member's_sign": {"agree": 3, "disagree": 0}, "on_each_pair's_order": {"agree": 3, "disagree": 0}, "mean_difference": 0.2, "mean_absolute_difference_as_percent_of_the_mean_size": 16.2, "mean_absolute_difference_in_changes_between_members_as_percent_of_their_mean_size": 7.7}, "RPBE against r²SCAN+rVV10": {"on_each_member's_sign": {"agree": 2, "disagree": 1}, "on_each_pair's_order": {"agree": 3, "disagree": 0}, "mean_difference": 0.183, "mean_absolute_difference_as_percent_of_the_mean_size": 84.6, "mean_absolute_difference_in_changes_between_members_as_percent_of_their_mean_size": 93.9}}}]}